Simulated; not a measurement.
{"formula": "LaNp2O6", "space_group": "P-1", "property": "electric field gradients and quadrupole couplings", "method": {"name": "r²SCAN+U (U = 1 eV on Np)", "program": "dft", "known_error": "In our tests on 74 crystals, none a known magnet or with a U, 83 quadrupole couplings lay typically 10% from the measured ones, but small ones can be far off, and in four salts with nearly degenerate d orbitals Fe's Mössbauer splittings were mostly 1.6 to 3 times too large."}, "notes": ["The gradients are for atoms at rest. Vzz is the tensor's principal value of largest size. A coupling is the size of eQVzz/h, for the isotope's tabulated quadrupole moment Q (Stone, IAEA, INDC(NDS)-0833, 2021). A site's number counts its element's sites in the structure's order.", "Spin–orbit coupling is left out, which can move the gradients at and beside Np. In our tests it moved some heavy elements' by next to nothing, and Bi's in Bi₂Se₃ by over half.", "The gradients are those of the magnetic state, whose order, uneven filling of the orbitals or slight distortion can give a site a gradient or an asymmetry that the structure's symmetry forbids. Where it makes a site's atoms differ, the largest is given. An NQR line leaves out the hyperfine field of that order, which would split it.", "The remaining notes are on the crystal's structure and ground state.", "The ground state's moments on neptunium are the spins alone, without the orbital moments that spin–orbit coupling brings. The real moments on neptunium, and their order, may be quite different, or they may vanish.", "With spin–orbit coupling a gap in r²SCAN+U is usually too narrow, so it needn't be nearer the real one than the gap without.", "r²SCAN+U can choose the wrong magnetic order, or give one to a crystal that really has none.", "With a U, an order of the f orbitals can distort a crystal far more than it really does."], "caution": "Some of these results are doubtful; see the notes after them.", "structure": {"cell": {"a": 3.938, "b": 6.823, "c": 9.266, "alpha": 90.26, "beta": 90.64, "gamma": 91.22}, "sites": [["La", "1a", 0, 0, 0], ["La", "1e", 0.5, 0.5, 0], ["Np", "2i", 0.0064, 0.3297, 0.6612], ["Np", "2i", 0.4928, 0.8363, 0.6635], ["O", "2i", 0.0148, 0.6637, 0.1138], ["O", "2i", 0.0153, 0.9999, 0.7272], ["O", "2i", 0.0248, 0.3329, 0.4322], ["O", "2i", 0.4719, 0.4983, 0.7202], ["O", "2i", 0.4776, 0.8333, 0.4132], ["O", "2i", 0.4963, 0.1723, 0.0985]], "relaxed_in": "r²SCAN+U (U = 1 eV on Np)", "starting_structure": "a calculated one from the Alexandria database"}, "values": {"sites": {"La1": {"Vzz_1e21_V_per_m2": -7.09, "asymmetry": 0.94, "Vzz_axis": "at 14° to its shortest bond (to O)", "isotope": "139La", "quadrupole_coupling_size_MHz": 35.3, "highest_NQR_line_MHz": 6.85}, "La2": {"Vzz_1e21_V_per_m2": -8.68, "asymmetry": 0.42, "Vzz_axis": "towards a neighbouring O", "isotope": "139La", "quadrupole_coupling_size_MHz": 43.2, "highest_NQR_line_MHz": 9.09}, "Np1": {"Vzz_1e21_V_per_m2": null}, "Np2": {"Vzz_1e21_V_per_m2": null}, "O1": {"Vzz_1e21_V_per_m2": 2.03, "asymmetry": 0.44, "isotope": "17O", "quadrupole_coupling_size_MHz": 1.26, "highest_NQR_line_MHz": 0.364}, "O2": {"Vzz_1e21_V_per_m2": 1.29, "asymmetry": 0.46, "isotope": "17O", "quadrupole_coupling_size_MHz": 0.798, "highest_NQR_line_MHz": 0.231}, "O3": {"Vzz_1e21_V_per_m2": 2.27, "asymmetry": 0.45, "isotope": "17O", "quadrupole_coupling_size_MHz": 1.4, "highest_NQR_line_MHz": 0.406}, "O4": {"Vzz_1e21_V_per_m2": -1.66, "asymmetry": 0.68, "isotope": "17O", "quadrupole_coupling_size_MHz": 1.03, "highest_NQR_line_MHz": 0.286}, "O5": {"Vzz_1e21_V_per_m2": 1.19, "asymmetry": 0.9, "isotope": "17O", "quadrupole_coupling_size_MHz": 0.739, "highest_NQR_line_MHz": 0.199}, "O6": {"Vzz_1e21_V_per_m2": -0.88, "asymmetry": 0.56, "isotope": "17O", "quadrupole_coupling_size_MHz": 0.544, "highest_NQR_line_MHz": 0.155}}}, "ground_state": {"method": "r²SCAN+U", "program": "dft", "energy_above_hull_meV_per_atom": 11, "magnetic_order": "ferromagnetic", "kind_of_order_is_decided_in_this_method": false}, "notes_on_the_results": {"notes": ["In 10²¹ V/m², Vzz comes out as +26.6 (asymmetry 0.49) at Np1 and −13.6 (asymmetry 0.70) at Np2. That isn't given as a value, since the f shell may be partly filled, and this calculation can't be relied on for which of its orbitals are filled.", "Where the asymmetry is near 1, Vzz's sign and axis say little.", "The remaining notes are on the crystal's structure and ground state.", "The crystal's relaxation began in space group P-3m1 with 9 atoms in the primitive cell, and didn't keep that symmetry.", "The magnetic order is undecided, since an order that lay near or below parallel spins in rougher runs has no final run on this structure.", "The electrons with a U may settle in several states, and this is the lowest that a search found in this cell."]}, "run_times": {"this_property": ["r²SCAN+U single point with electric field gradients (36 atoms, 80 k-points, spin-polarised): 2.8 min on 16 vCPUs (AMD EPYC)."]}}